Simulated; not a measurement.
{"formula": "Mg2SnSiP4", "space_group": "I-4", "property": "point defect", "of": {"defect": "interstitial H"}, "method": {"name": "r²SCAN supercell at one k-point, searched from several starting structures in PBEsol, corrected for its size, and set against HSE06's band edges", "program": "VASP 6.6.1, with our DFT code for the band edges and the permittivity, and pydefect 0.10.1 for the correction", "known_error": "Hydrogen's levels were 0.07 eV from measured ones on average in eight semiconductors; formation energies were 0.5 eV off for Schottky and Frenkel pairs, nearly all in halides, and a like calculation of neutral oxygen vacancies was 0.8 eV off."}, "notes": ["Charges from +1 to −1 were calculated, in a supercell of 48 atoms whose images lie 10.7 Å apart. There, at one mean-value k-point, away from Γ, VASP relaxed ten defect structures with PBEsol, and then, with r²SCAN, the best at each charge that the defect held. A relaxation stops, often at its first step in the second functional, once it is predicted to gain under 4 meV more in the first or 8 meV in the second, and that gain is counted. One that runs out of steps may have up to 50 meV left. The size correction (after Kumagai and Oba) uses a static permittivity of 10.3 to 10.9 by axis.", "H₂ is taken as no richer than at 1000 K and 1 bar, and all else is at 0 K.", "Only its likeliest places were calculated, so a lower one may have been missed. Only the nearest neighbours are listed, so longer bonds may be left out.", "The remaining notes are on the crystal's structure and ground state.", "The gap in r²SCAN is typically 20 to 30% too narrow, by our tests."], "structure": {"cell": {"a": 5.8, "c": 10.888}, "sites": [["Mg", "2a", 0, 0, 0], ["Mg", "2c", 0, 0.5, 0.25], ["Sn", "2b", 0, 0, 0.5], ["Si", "2d", 0, 0.5, 0.75], ["P", "8g", 0.2287, 0.273, 0.8661]], "relaxed_in": "r²SCAN", "starting_structure": "a calculated one from the Open Quantum Materials Database"}, "values": {"host_band_gap_eV": 2.34, "stable_charges": [1, -1], "transition_levels": [{"charges": "+1/-1", "above_valence_band_eV": 1.59, "below_conduction_band_eV": 0.75}], "formation_energy_with_fermi_level_at_valence_band_top_eV": {"+1": 0.23, "-1": 3.42}, "formation_energy_with_fermi_level_in_mid_gap_eV": 1.41, "growth_for_these_energies": {"favours_the_defect": "most", "chemical_potentials_from_elements_at_0_K_eV": {"H": -0.71}, "in_equilibrium_with": ["H₂ gas at 1000 K and 1 bar"]}}, "ground_state": {"method": "r²SCAN", "program": "our DFT code", "energy_above_hull_meV_per_atom": 4, "magnetic_order": "none"}, "notes_on_the_results": {"notes": ["Aligned by the mean electrostatic potential, HSE06's valence-band top lies 0.29 eV below r²SCAN's, and its conduction-band bottom 0.08 eV above r²SCAN's, whose gap is 1.97 eV with the supercell's settings. These values leave out spin–orbit coupling, which hardly changes the ground state's gap. Unless it is said below, a deep level stays put while those edges move, so its depth changes by that edge's shift.", "The level (+1/−1) takes more than one electron at once (negative U), and there the charge 0 lies 0.45 eV higher with its electron self-trapped (and its self-interaction taken out).", "At a charge of +1, it has 1 P at 1.41 Å. At a charge of −1, it has 2 Mg at 2.05 to 2.10 Å and 1 Sn at 2.08 Å.", "The following capture's numbers are only for information, and aren't settled, since one of its two states is never stable. At a charge of 0 the defect can capture a hole from the valence-band top, which frees 2.04 eV. The atoms then move, by 3.8 amu^½ Å in mass-weighted distance, and give 0.43 eV to phonons, so the emission peaks at 1.61 eV. Of that relaxation, 0.07 eV is the correction for the cell's size, mostly for the ions' polarisation beyond it. The motion and its forces are only those within the cell. By the forces that set off that motion, the phonons' mean energy is 32 meV, and so the Huang–Rhys factor is 14. That makes the band 0.28 eV wide at half its height in the cold, and 0.37 eV at 300 K. The two states' parabolas cross 1.5 eV up, which is the classical barrier to capture without light. Any error in HSE06's gap passes into these energies. This capture is at the level (+1/0), 2.04 eV above the valence-band top and 0.30 eV below the conduction-band bottom. That isn't among the levels above, since the state at a charge of 0 misses being stable by 0.45 eV where it comes nearest. In that state the electron traps itself. 31% of its orbital is on one Sn, with 35% in all on three P and 8% on one Si, up to 4.4 Å away. The Sn's 4 bonds to P, of 2.49 to 2.58 Å, lengthen by 0.06 Å. The Sn moves 0.19 Å relative to those neighbours.", "With the Fermi level at the valence-band top, the formation energy is 2.28 eV at a charge of 0. By these runs that charge is never stable."]}, "run_times": {"this_property": ["Our DFT code, r²SCAN single point (8 atoms, 4×4×4 k-mesh): 6 s on 4 vCPUs (AMD EPYC).", "Our DFT code, HSE06 single point with band energies (8 atoms, 4×4×4 k-mesh, bands at 2 k-points): 41 s on 16 vCPUs (AMD EPYC).", "Our DFT code, r²SCAN single point with band energies (8 atoms, 5×5×5 k-mesh, bands at 4 k-points): 9 s on 4 vCPUs (AMD EPYC).", "Our DFT code, r²SCAN DFPT Γ-point phonons, permittivity and Born charges with their ground state (8 atoms, 75 k-points, further k-points of its own for the field's response): 23 s on 16 vCPUs (AMD EPYC).", "pydefect, finite-size charge corrections, 13 runs: 2 to 3 s each on 4 vCPUs, summing to 32 s.", "Its runs, timed or not, include those on the perfect crystal, and any on an element, but not those behind its hull of competing phases."]}}